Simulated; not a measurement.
{"formula": "InTiVBr6", "space_group": "C2", "property": "refractive index and optical absorption", "method": {"name": "r²SCAN+U+rVV10 by independent particles, moved to HSE06's gap, without excitons, local fields, phonons or spin–orbit coupling", "program": "dft", "known_error": "We have no test on magnets, and in our tests on 54 other crystals with direct gaps over 1.2 eV, it missed the refractive index measured below the gap by 3% on average."}, "notes": ["In a magnet one shift for all transitions is crude, and those within an ion's own shell, which colour many such crystals, are missing.", "Spin–orbit coupling, which is left out, may change the gap and this spectrum.", "HSE06 can hold up moments and open a false gap in a compound that is really a metal, as many with one d electron or a mixed valence are.", "The onsets share the error of HSE06's gap. In our tests on 44 magnetic insulators of 3d metals, HSE06 missed the measured gap, mostly an edge of absorption, by 0.7 eV on average, and was usually too wide.", "Coordinates of k are in the reciprocal axes of the conventional cell.", "The remaining notes are on the crystal's structure and ground state.", "The crystal's structure is within 0.1 Å of space group P312.", "In our tests on five chlorides and bromides, the gap in r²SCAN with a U was up to 1.5 eV too narrow.", "r²SCAN+U+rVV10 can choose the wrong magnetic order, or give one to a crystal that really has none.", "With a U, an order of the d orbitals can distort a crystal far more than it really does."], "caution": "The crystal's structure or ground state is in some doubt; see the notes after the results.", "values": {"refractive_index_at_long_wavelengths": 2.1, "electronic_permittivity": 4.42, "refractive_index_at_589_nm": 2.47, "refractive_index_at_589_nm_by_polarisation": {"at 30° from c": 2.44, "along b": 2.45, "at 30° from a": 2.52}, "birefringence_at_long_wavelengths": 0.037, "birefringence_at_589_nm": 0.081, "abbe_number": null, "onset_of_direct_absorption_at_1_per_μm_eV": 2.0, "onset_above_band_gap_eV": 0.15, "onset_of_direct_absorption_at_10_per_μm_eV": 2.19, "direct_absorption_at_589_nm_per_μm": 5.6, "efficiency_of_an_ideal_solar_cell_0.5_μm_thick_by_direct_absorption_percent": 20.2}, "structure": {"cell": {"a": 6.797, "b": 11.768, "c": 6.937, "beta": 90.1}, "sites": [["In", "2a", 0, 0, 0], ["Ti", "2b", 0, 0.3348, 0.5], ["V", "2b", 0, 0.67, 0.5], ["Br", "4c", 0.1298, 0.5002, 0.715], ["Br", "4c", 0.1816, 0.1887, 0.7151], ["Br", "4c", 0.189, 0.8164, 0.7196]], "relaxed_in": "r²SCAN+U+rVV10 (U = 1.4 eV on Ti and 1 eV on V)", "starting_structure": "a calculated one from the Alexandria database"}, "ground_state": {"method": "r²SCAN+U+rVV10", "program": "dft", "energy_above_hull_meV_per_atom": 40, "magnetic_order": "ferromagnetic", "kind_of_order_is_decided_in_this_method": false}, "notes_on_the_results": {"notes": ["Every transition is moved up by 0.85 eV, which makes the least direct gap 2.00 eV, as in HSE06. The band gap in HSE06 is 1.85 eV, and without phonons nothing is absorbed between the two.", "The transition across r²SCAN+U+rVV10's least direct gap, at a point near k = (0.52, 0.06, 0.03), is weak: its Kane energy 2|p|²/m is 0.06 eV, as a mean over polarisations. The first transition at that point whose mean Kane energy is 1 eV or more lies 2.86 eV higher.", "The polarisations' onsets lie close together: their spread, from where one reaches 1 per μm to where all do, is 0.01 eV.", "Up to 9 eV, the mean ε₂, smoothed by 0.1 eV, has peaks of 2.0 at 2.2 eV, 1.4 at 3.5 eV, 5.1 at 6.0 eV and 4.5 at 7.4 eV.", "Light of 589 nm lies above the direct gap, so the index there is the real part of a complex one, which we haven't tested and which can change fast with the wavelength. The mean index doesn't rise from 656 nm to 486, where it is 2.33 and 2.16, so it has no Abbe number.", "Sunlight (AM1.5G) offers 18.4 mA/cm² above the band gap of 1.85 eV, of which a film 500 nm thick on a mirror, with no reflection at its front, absorbs 14.2 by direct transitions. With only the radiative loss of a perfect absorber with that gap, a film's efficiency would be 20.2%.", "The remaining notes are on the crystal's structure and ground state.", "The crystal's relaxation began in space group P312 with 9 atoms in the primitive cell, and didn't keep that symmetry.", "The magnetic order is undecided, since the lowest states are too close to rank with confidence.", "The gap depends on the order: in r²SCAN+U+rVV10 and on the same k-points, another state, with opposed spins and no net moment, has a gap that is 0.19 eV wider."]}, "run_times": {"this_property": ["HSE06 single point with band energies (9 atoms, 3×3×3 k-mesh, bands at 6 k-points, spin-polarised): 72 s on 16 vCPUs (Intel Xeon).", "r²SCAN+U+rVV10 single point with independent-particle optics (9 atoms, 192 k-points, 101 bands, k·p interpolation between the k-points, spin-polarised): 2.0 min on 16 vCPUs (Intel Xeon).", "r²SCAN+U+rVV10 single point with independent-particle optics (9 atoms, 192 k-points, 1 k-point for the optics, 25 empty bands, spin-polarised): 1.9 min on 16 vCPUs (Intel Xeon).", "Together these used 83 vCPU-minutes."]}}